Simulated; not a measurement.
{"formula": "MgRhCuAg", "space_group": "F-43m", "property": "relaxed structure and formation energy", "method": {"name": "r²SCAN", "program": "dft", "known_error": "On alloys and other crystals with few anions or none in our tests, it missed measured formation enthalpies by 0.05 eV per atom and volumes by 1.5% on average. Its competing phases and elements may have used any of our builds. Put on one zero, their energies agreed within 0.13 meV per atom in nine of ten, but about one magnetic run in fifty ended in another state."}, "notes": ["A learned potential took the relaxation's first steps, and DFT finished it. No distortion of lower symmetry was looked for, except any that an order of spins or orbitals brings, so the crystal may be unstable against one.", "The hull is built from a list of measured and predicted phases of these elements, in the same method. Most of those were relaxed by a learned potential and then loosely by DFT, which in a few left the potential's cell as it was.", "In our tests the cohesive energies of 22 transition metals missed by 0.4 eV per atom on average, and a compound carries its elements' errors in proportion.", "The states at the Fermi level are averaged over about 0.1 eV.", "The formation energy is relative to hcp Mg, fcc Rh, fcc Cu and fcc Ag.", "Our list of phases has no other structure of this formula, so none was compared."], "structure": {"cell": {"a": 6.146}, "sites": [["Mg", "4a", 0, 0, 0], ["Rh", "4c", 0.25, 0.25, 0.25], ["Cu", "4b", 0.5, 0.5, 0.5], ["Ag", "4d", 0.75, 0.75, 0.75]], "relaxed_in": "r²SCAN", "before_relaxation": {"source": "a calculated one from the Alexandria database", "space_group": "F-43m", "cell": {"a": 6.224}, "sites": [["Mg", "4a", 0, 0, 0], ["Rh", "4c", 0.25, 0.25, 0.25], ["Cu", "4b", 0.5, 0.5, 0.5], ["Ag", "4d", 0.75, 0.75, 0.75]]}}, "values": {"formation_energy_eV_per_atom": -0.141, "energy_above_hull_meV_per_atom": 92, "cohesive_energy_eV_per_atom": 3.62, "band_gap_eV": 0.0, "states_at_fermi_level_per_eV_per_atom": 0.23, "unenhanced_sommerfeld_coefficient_mJ_per_K2_per_mol_of_atoms": 0.53, "density_g_per_cm3": 8.54, "volume_Å3_per_atom": 14.51, "magnetic_order": "none", "dimensions_of_bonding": 3, "is_polar": false, "nearest_neighbours_Å": {"Mg–Ag": 2.66, "Mg–Rh": 2.66, "Rh–Cu": 2.66}, "neighbours": {"Mg": "4 Rh at 2.66 Å, 4 Ag at 2.66 Å and 6 Cu at 3.07 Å", "Rh": "4 Cu at 2.66 Å, 4 Mg at 2.66 Å and 6 Ag at 3.07 Å", "Cu": "4 Rh at 2.66 Å, 4 Ag at 2.66 Å and 6 Mg at 3.07 Å", "Ag": "4 Mg at 2.66 Å, 4 Cu at 2.66 Å and 6 Rh at 3.07 Å"}, "lowest_mixture_of_other_formulas": [{"formula": "MgRh", "space_group": "Pm-3m", "share_of_atoms": 0.5, "formation_energy_eV_per_atom": -0.467, "structure_is_from": "the Materials Project"}, {"formula": "Ag", "share_of_atoms": 0.25}, {"formula": "Cu", "share_of_atoms": 0.25}], "energy_above_that_mixture_meV_per_atom": 92}, "notes_on_the_results": {"notes": ["No lower state came from starting with parallel spins."]}, "run_times": {"relaxation_and_ground_state": ["The learned potential PET-MAD, first guess at the structure, which DFT may not use (4 atoms): 19 s on 4 vCPUs (AMD EPYC).", "r²SCAN single point, 4 runs (4 atoms): from 4 s (8×8×8 k-mesh, light settings) to 6 s (8×8×8 k-mesh, spin-polarised, light settings) on 4 vCPUs (AMD EPYC), summing to 22 s.", "r²SCAN relaxation, 2 runs (4 atoms, 4 steps): 6 s (9×9×9 k-mesh) and 11 s (15×15×15 k-mesh) on 4 vCPUs (AMD EPYC).", "r²SCAN single point with band energies (4 atoms, 9×9×9 k-mesh, bands at 132 k-points): 9 s on 4 vCPUs (AMD EPYC).", "Together these used 4.5 vCPU-minutes."]}}